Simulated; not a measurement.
{"formula": "LaPoBr", "space_group": "Pnma", "property": "Bader charges", "method": {"name": "r²SCAN+rVV10, with Bader's analysis of the density", "program": "our DFT code", "known_error": "In our tests on over 100 crystals, our DFT code's and VASP's mean charges of an element differed by 0.01 e in the median, and by about 0.3 e at most, in perchlorates, where our DFT code's match a calculation with all the electrons."}, "notes": ["A Bader charge is not an oxidation state: in a salt it's usually smaller, and in an alloy it also counts how the atoms share the space.", "Our own script averages the atoms' charges, and gives any maximum of the density on a bond between two like atoms of a non-metal or metalloid to those atoms.", "The values leave out spin–orbit coupling.", "The remaining notes are on the crystal's structure and ground state.", "Nearly all the compounds of Po from which the hull is built are copies of like elements' compounds, so a missing competing phase is likelier than usual.", "The ground state's two gaps alone don't show whether spin–orbit coupling has inverted the bands.", "Without spin–orbit coupling, the gap in r²SCAN+rVV10 of a compound of Pb, Bi or Po can be far wider than the real one, as it is in PbTe and Bi₂Te₃.", "With spin–orbit coupling a gap in r²SCAN+rVV10 is usually too narrow, unless the bands are inverted, so it needn't be nearer the real one than the gap without."], "values": {"mean_charges_e": {"La": 1.79, "Po": -1.04, "Br": -0.75}, "mean_basin_volumes_Å3": {"La": 22.7, "Po": 42.5, "Br": 29.3}}, "structure": {"cell": {"a": 8.274, "b": 4.653, "c": 9.813}, "sites": [["La", "4c", 0.2415, 0.25, 0.1352], ["Po", "4c", 0.4617, 0.25, 0.8333], ["Br", "4c", 0.3632, 0.25, 0.44]], "relaxed_in": "r²SCAN+rVV10", "starting_structure": "a guess, made by putting other elements into another crystal's structure, with its cell estimated from like compounds, by learned potentials and a fit to DFT's volumes"}, "ground_state": {"method": "r²SCAN+rVV10", "program": "our DFT code", "energy_above_hull_meV_per_atom": 0, "magnetic_order": "none"}, "run_times": {"this_property": ["Our DFT code, r²SCAN+rVV10 single point with Bader charges (12 atoms, 108 k-points): 34 s on 4 vCPUs (Intel Xeon)."]}}